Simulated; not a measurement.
{"formula": "PdPtZnAl", "space_group": "F-43m", "property": "relaxed structure and formation energy", "method": {"name": "r²SCAN", "program": "our DFT code", "known_error": "On alloys and other crystals with few anions or none in our tests, it missed measured formation enthalpies by 0.05 eV per atom and volumes by 1.5% on average. Its competing phases and elements may have used any of our builds. Put on one zero, their energies agreed within 0.13 meV per atom in nine of ten, but about one magnetic run in fifty ended in another state."}, "notes": ["A learned potential took the relaxation's first steps, and DFT finished it. No distortion of lower symmetry was looked for, except any that an order of spins or orbitals brings, so the crystal may be unstable against one.", "The values with spin–orbit coupling rest on a further run, with no atom moved. All the others leave it out. In our tests on six compounds, our DFT code and VASP differed by 0.01 eV per atom on average in the coupling's effect on the formation energy.", "The hull is built from a list of measured and predicted phases of these elements, in the same method. Most of those were relaxed by a learned potential and then loosely by DFT, which in a few left the potential's cell as it was.", "In our tests the cohesive energies of 22 transition metals missed by 0.4 eV per atom on average, and a compound carries its elements' errors in proportion.", "The states at the Fermi level are averaged over about 0.1 eV.", "The formation energy is relative to fcc Pd (ferromagnetic in r²SCAN, unlike the real metal; the moments lower that metal by about 10 meV per Pd atom), fcc Pt, hcp Zn and fcc Al.", "Our list of phases has no other structure of this formula, so none was compared."], "values": {"formation_energy_eV_per_atom": -0.81, "energy_above_hull_meV_per_atom": 43, "cohesive_energy_eV_per_atom": 4.52, "band_gap_eV": 0.0, "states_at_fermi_level_per_eV_per_atom": 0.35, "unenhanced_sommerfeld_coefficient_mJ_per_K2_per_mol_of_atoms": 0.84, "density_g_per_cm3": 11.57, "volume_Å3_per_atom": 14.14, "magnetic_order": "none", "formation_energy_with_spin_orbit_eV_per_atom": -0.791, "band_gap_with_spin_orbit_eV": 0.0, "states_at_fermi_level_with_spin_orbit_per_eV_per_atom": 0.36, "dimensions_of_bonding": 3, "is_polar": false, "nearest_neighbours_Å": {"Pd–Zn": 2.64, "Pt–Al": 2.64, "Pt–Zn": 2.64}, "neighbours": {"Pd": "4 Zn at 2.64 Å, 4 Al at 2.64 Å and 6 Pt at 3.05 Å", "Pt": "4 Zn at 2.64 Å, 4 Al at 2.64 Å and 6 Pd at 3.05 Å", "Zn": "4 Pd at 2.64 Å, 4 Pt at 2.64 Å and 6 Al at 3.05 Å", "Al": "4 Pt at 2.64 Å, 4 Pd at 2.64 Å and 6 Zn at 3.05 Å"}, "lowest_mixture_of_other_formulas": [{"formula": "PtAl", "space_group": "P2_13", "share_of_atoms": 0.5, "formation_energy_eV_per_atom": -1.11, "structure_is_from": "the Materials Project"}, {"formula": "PdZn", "space_group": "P4/mmm", "share_of_atoms": 0.5, "formation_energy_eV_per_atom": -0.596, "structure_is_from": "the Materials Project"}], "energy_above_that_mixture_meV_per_atom": 43}, "structure": {"cell": {"a": 6.093}, "sites": [["Pd", "4a", 0, 0, 0], ["Pt", "4b", 0.5, 0.5, 0.5], ["Zn", "4c", 0.25, 0.25, 0.25], ["Al", "4d", 0.75, 0.75, 0.75]], "relaxed_in": "r²SCAN", "before_relaxation": {"source": "a calculated one from the Alexandria database", "space_group": "F-43m", "cell": {"a": 6.147}, "sites": [["Pd", "4a", 0, 0, 0], ["Pt", "4b", 0.5, 0.5, 0.5], ["Zn", "4c", 0.25, 0.25, 0.25], ["Al", "4d", 0.75, 0.75, 0.75]]}}, "notes_on_the_results": {"notes": ["No lower state came from starting with parallel or opposed spins."]}, "run_times": {"relaxation_and_ground_state": ["The learned potential PET-MAD, first guess at the structure, which DFT may not use (4 atoms): 11 s on 4 vCPUs (AMD EPYC).", "Our DFT code, r²SCAN single point, 7 runs: from 5 s (4 atoms, 8×8×8 k-mesh, light settings) to 14 s (8 atoms, 256 k-points, spin-polarised, light settings) on 4 vCPUs (AMD EPYC), summing to 61 s.", "Our DFT code, r²SCAN relaxation, 2 runs (4 atoms): 7 s (9×9×9 k-mesh, 4 steps) and 20 s (16×16×16 k-mesh, 5 steps) on 4 vCPUs (AMD EPYC).", "Our DFT code, r²SCAN single point with band energies (4 atoms, 9×9×9 k-mesh, bands at 132 k-points): 6 s on 4 vCPUs (AMD EPYC).", "Our DFT code, r²SCAN single point with density of states (4 atoms, 13×13×13 k-mesh): 12 s on 4 vCPUs (AMD EPYC).", "Our DFT code, r²SCAN+SOC single point with density of states (4 atoms, 13×13×13 k-mesh): 9 s on 16 vCPUs (AMD EPYC).", "Together these used 10 vCPU-minutes."]}}